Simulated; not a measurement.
{"formula": "SrCa2F6", "space_group": "I4/mmm", "property": "orbital make-up of the electronic states", "method": {"name": "r²SCAN, with Löwdin's projections of the states", "program": "our DFT code", "known_error": "In our tests on 61 crystals, our DFT code and VASP agreed within 0.05 eV on a centre and 1 point on a share nine times in ten, but another choice of orbitals often changes a share by 10 to 60% of itself, and typically moves a centre by 0.1 eV, or by 0.3 for an early metal's d and 0.7 for a metal's p."}, "notes": ["Our DFT code projects the states on free atoms' orbitals, made orthogonal by Löwdin's method, and our own script averages over energy, so counts and shares are approximate.", "A shell's centre is the mean energy of the middle 80% of its filled states, over all its element's atoms, and its marks are the means around their 10% and 90% points. Its count includes its share of the bonds, so a formally empty shell has one too.", "What a shell has below the lowest energy that is counted, as in the 2s bands of N, O and F, is left out, so its count can be short.", "Energies are from the valence-band top, and states are counted down to −12 eV. A shell may have gaps between its marks, so its centre is a mean and needn't be a level. Weight in a distant band can pull a mark far out, and the centre too.", "The shares of the highest filled and the lowest empty state are means over any states that are degenerate with them. Those within 0.3 eV can differ, since a flatter band nearby can outweigh that state.", "The empty d shells of Sr and Ca are projected on for the shares, and not for the counts.", "The d shells of Sr and Ca are wide enough to take in part of the neighbours' states, so their weight in the filled states can be too high.", "The remaining notes are on the crystal's structure and ground state.", "The gap of a halide in r²SCAN is typically 25 to 35% too narrow, by our tests."], "caution": "Some of these results are doubtful; see the notes after them.", "structure": {"cell": {"a": 3.923, "c": 16.751}, "sites": [["Sr", "2a", 0, 0, 0], ["Ca", "4e", 0, 0, 0.3302], ["F", "4d", 0, 0.5, 0.25], ["F", "8g", 0, 0.5, 0.0892]], "relaxed_in": "r²SCAN", "starting_structure": "a calculated one from the Alexandria database"}, "values": {"filled_shells": {"F 2p": {"electrons_per_atom": 5.8, "centre_eV": -1.03, "lower_mark_eV": -1.9, "upper_mark_eV": -0.2}}, "shares_within_0.3_eV_of_the_valence_band_top_percent": {"F 2p": 98, "Ca 3d": 1, "the rest": 1}, "shares_within_0.3_eV_of_the_conduction_band_bottom_percent": {"Sr 4d": 7, "F 2p": 3, "Ca 3d": 2, "the rest": 87}, "shares_of_the_highest_filled_state_percent": {"F 2p": 100}, "shares_of_the_lowest_empty_state_percent": {"Sr 4d": 6, "Ca 3d": 2, "F 2p": 1, "the rest": 92}}, "ground_state": {"method": "r²SCAN", "program": "our DFT code", "energy_above_hull_meV_per_atom": 14, "magnetic_order": "none"}, "notes_on_the_results": {"notes": ["The rest of the states lies in shells that aren't named, such as most elements' outer s, or in no orbital, as between the atoms. At the conduction-band bottom it is so large that the named shells are a poor description. Most metals' empty p shells aren't projected on, so their neighbours' counts and shares take in part of that weight."]}, "run_times": {"this_property": ["Our DFT code, r²SCAN single point with density of states, 2 runs (9 atoms, 7×7×7 k-mesh, 15×15×15 k-mesh for the density of states): 11 to 12 s each on 16 vCPUs (AMD EPYC).", "Of these, the runs added for the analysis of the shells (methods run: r²SCAN) used 3.2 vCPU-minutes.", "Of these, the runs added for the analysis of the band edges (methods run: r²SCAN) used 2.9 vCPU-minutes.", "A calculation may also rest on runs that weren't added for it."]}}